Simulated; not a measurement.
{"formula": "La2Se5", "space_group": "Cmcm", "property": "electric field gradients and quadrupole couplings", "method": {"name": "r²SCAN+rVV10", "program": "dft", "known_error": "In our tests on 74 crystals, 83 quadrupole couplings of various elements lay typically 10% from the measured ones, and within 25% four times in five, though small ones can be far off."}, "notes": ["The gradients are for atoms at rest. Vzz is the tensor's principal value of largest size. A coupling is the size of eQVzz/h, for the isotope's tabulated quadrupole moment Q (Stone, IAEA, INDC(NDS)-0833, 2021). A site's number counts its element's sites in the structure's order."], "values": {"sites": {"La1": {"Vzz_1e21_V_per_m2": 3.29, "asymmetry": 0.03, "Vzz_axis": "along b (towards a neighbouring Se)", "isotope": "139La", "quadrupole_coupling_size_MHz": 16.4, "highest_NQR_line_MHz": 3.52}, "La2": {"Vzz_1e21_V_per_m2": 1.59, "asymmetry": 0.1, "Vzz_axis": "along b (towards a neighbouring Se)", "isotope": "139La", "quadrupole_coupling_size_MHz": 7.91, "highest_NQR_line_MHz": 1.69}, "Se1": {"Vzz_1e21_V_per_m2": -4.18, "asymmetry": 0.08}, "Se2": {"Vzz_1e21_V_per_m2": -3.27, "asymmetry": 0.11}, "Se3": {"Vzz_1e21_V_per_m2": -47.7, "asymmetry": 0.17}, "Se4": {"Vzz_1e21_V_per_m2": -28.1, "asymmetry": 0.05}, "Se5": {"Vzz_1e21_V_per_m2": -47.6, "asymmetry": 0.11}}}, "structure": {"cell": {"a": 4.088, "b": 42.521, "c": 4.114}, "sites": [["La", "4c", 0, 0.0985, 0.25], ["La", "4c", 0, 0.3077, 0.25], ["Se", "4c", 0, 0.1737, 0.25], ["Se", "4c", 0, 0.3806, 0.25], ["Se", "4c", 0, 0.5412, 0.25], ["Se", "4c", 0, 0.75, 0.25], ["Se", "4c", 0, 0.9587, 0.25]], "relaxed_in": "r²SCAN+rVV10", "starting_structure": "a guess, made by putting other elements into another crystal's structure, and relaxing or resizing it with learned potentials"}, "ground_state": {"method": "r²SCAN+rVV10", "program": "dft", "energy_above_hull_meV_per_atom": 67, "magnetic_order": "none"}, "notes_on_the_results": {"notes": ["At Se1, Se2, Se3, Se4 and Se5, a coarser mesh of k-points may change the gradient by up to a quarter, or by 0.04 × 10²¹ V/m² where it is small."]}, "run_times": {"this_property": ["r²SCAN+rVV10 single point with electric field gradients, 2 runs (14 atoms): 47 s (432 k-points) and 74 s (960 k-points) on 16 vCPUs (Intel Xeon)."]}}